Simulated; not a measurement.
{"formula": "C3H16N2O8P2", "space_group": "C2/c", "property": "Bader charges", "method": {"name": "r²SCAN+rVV10, with Bader's analysis of the density", "program": "our DFT code", "known_error": "In our tests on over 100 crystals, our DFT code's and VASP's mean charges of an element differed by 0.01 e in the median, and by about 0.3 e at most, in perchlorates, where our DFT code's match a calculation with all the electrons."}, "notes": ["Sites are numbered by element in the order of the structure's list, and are given only where an element's atoms differ by 0.05 e or more.", "A Bader charge is not an oxidation state: in a salt it's usually smaller, and in an alloy it also counts how the atoms share the space.", "Our own script averages the atoms' charges, and gives any maximum of the density on a bond between two like atoms of a non-metal or metalloid to those atoms.", "The remaining notes are on the crystal's structure and ground state.", "In a crystal of molecules, the gap in r²SCAN+rVV10 was typically 35 to 45% narrower than by G₀W₀ in our tests."], "structure": {"cell": {"a": 18.473, "b": 4.474, "c": 14.645, "beta": 127.13}, "sites": [["C", "4e", 0, 0.1393, 0.25], ["C", "8f", 0.0835, 0.3304, 0.2972], ["H", "8f", -0.009, 0.2223, 0.943], ["H", "8f", 0.0118, -0.0046, 0.3182], ["H", "8f", 0.0751, 0.4702, 0.2303], ["H", "8f", 0.0974, 0.4725, 0.3666], ["H", "8f", 0.1566, 0.3896, 0.6498], ["H", "8f", 0.1576, 0.0146, 0.2803], ["H", "8f", 0.177, 0.0106, 0.4104], ["H", "8f", 0.2215, 0.2797, 0.3786], ["P", "8f", 0.1374, 0.1575, 0.0776], ["O", "8f", 0.0506, 0.3148, 0.9706], ["O", "8f", 0.1072, 0.084, 0.6222], ["O", "8f", 0.1881, 0.4099, 0.1711], ["O", "8f", 0.1976, 0.048, 0.0477], ["N", "8f", 0.1649, 0.1411, 0.3441]], "relaxed_in": "r²SCAN+rVV10", "starting_structure": "a measured one from the Crystallography Open Database"}, "values": {"mean_charges_e": {"C": 0.2, "H": 0.38, "P": 3.87, "O": -1.51, "N": -1.17}, "charges_of_unlike_sites_e": {"C1": 0.01, "C2": 0.3, "H1": 0.67, "H2": 0.04, "H3": 0.05, "H4": 0.08, "H5": 0.67, "H6": 0.49, "H7": 0.51, "H8": 0.53, "O1": -1.48, "O2": -1.53, "O3": -1.48, "O4": -1.55}, "mean_basin_volumes_Å3": {"C": 8.1, "H": 3.4, "P": 2.9, "O": 16.4, "N": 12.6}}, "ground_state": {"method": "r²SCAN+rVV10", "program": "our DFT code", "energy_above_hull_meV_per_atom": 39, "magnetic_order": "none"}, "run_times": {"this_property": ["Our DFT code, r²SCAN+rVV10 single point with Bader charges (62 atoms, 80 k-points): 33 s on 16 vCPUs (Intel Xeon)."]}}